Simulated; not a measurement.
{"series": "X• + H₂O → X–OH + H (X is the site's own atom), at the dangling bond that H107 leaves in a stack of SiO₂ on relaxed Si₀.₇₅Ge₀.₂₅(001), and in stacks of the same bonding, by the channel's share of Ge", "what_changes": "the channel's share of Ge", "about": "These values are gathered from the members' own records, and the series may have further members that aren't given here. A pair of members is compared in the methods that have both. The methods disagree on it if two put it in opposite orders, each by more than any stated margin, and it's otherwise too close to tell if one is within that margin. Signs are counted likewise. A percentage is null where the mean size is within the margin. Agreement between methods doesn't show that they're right.", "quantities": [{"quantity": "the barrier from the start, in eV", "methods_and_checks": [{"for": ["25%: a dangling bond on Ge, backed by two Si and one Ge, with Si₀.₇₅Ge₀.₂₅"], "about": "Plane-wave PAW DFT, with waves that fade out about a cutoff of 510 eV and end at 561, the one k-point (¼, ¼, ¼) and 0.01 eV of Gaussian smearing. A learned potential proposed each route, and r²SCAN and HSE06 each relaxed its ends and its elastic band, unless a member's note says otherwise. The other hybrids are single points on HSE06's path, and the other functionals on r²SCAN's. Each member has its own lowest route, so the partner atoms can differ, as well as what the series changes. A route has a start and an end. Each is this route's own local minimum, with the reactants or the products side by side, and their lowest form can lie well under it. A site alone was relaxed once from the clean stack's structure, with no search for lower forms. Against 10 measured activation energies of H₂'s reaction with dangling bonds and of the H's loss, with zero-point terms, HSE06 was 0.35 eV off on average (16% of their size). That missed our marks, but beat predicting no change between like cases. The others' mean misses were: HISS 0.36 eV (17%), r²SCAN 0.39 eV (18%). At the Si and Ge of a channel, its barriers counted from H₂ in the gas were on average 0.33 eV too low (21%), and its energies to free an H atom 0.48 eV too high (18%). Some of the measured barriers count from H₂ dissolved in the oxide, which could move that first error by 0.1 eV (6%) either way. Those are all in Si, SiGe, SiC or SiO₂, and no other material's, passivant's or step's energy was checked. On SiO₂ on relaxed Si₀.₇₅Ge₀.₂₅(001): The alloy's order has two planes of pure Si and two of half Ge in turn, which a trend with depth will follow."}, {"for": ["50%: a dangling bond on Ge, backed by two Si and one Ge, with Si₀.₅Ge₀.₅"], "about": "Plane-wave PAW DFT, with waves that fade out about a cutoff of 510 eV and end at 561, the one k-point (¼, ¼, ¼) and 0.01 eV of Gaussian smearing. A learned potential proposed each route, and r²SCAN and HSE06 each relaxed its ends and its elastic band, unless a member's note says otherwise. The other hybrids are single points on HSE06's path, and the other functionals on r²SCAN's. Each member has its own lowest route, so the partner atoms can differ, as well as what the series changes. A route has a start and an end. Each is this route's own local minimum, with the reactants or the products side by side, and their lowest form can lie well under it. A site alone was relaxed once from the clean stack's structure, with no search for lower forms. Against 10 measured activation energies of H₂'s reaction with dangling bonds and of the H's loss, with zero-point terms, HSE06 was 0.35 eV off on average (16% of their size). That missed our marks, but beat predicting no change between like cases. The others' mean misses were: HISS 0.36 eV (17%), r²SCAN 0.39 eV (18%). At the Si and Ge of a channel, its barriers counted from H₂ in the gas were on average 0.33 eV too low (21%), and its energies to free an H atom 0.48 eV too high (18%). Some of the measured barriers count from H₂ dissolved in the oxide, which could move that first error by 0.1 eV (6%) either way. Those are all in Si, SiGe, SiC or SiO₂, and no other material's, passivant's or step's energy was checked."}, {"for": ["75%: a dangling bond on Ge, backed by two Si and one Ge, with Si₀.₂₅Ge₀.₇₅"], "about": "Plane-wave PAW DFT, with waves that fade out about a cutoff of 510 eV and end at 561, the one k-point (¼, ¼, ¼) and 0.01 eV of Gaussian smearing. A learned potential proposed each route, and r²SCAN and HSE06 each relaxed its ends and its elastic band, unless a member's note says otherwise. The other hybrids are single points on HSE06's path, and the other functionals on r²SCAN's. Each member has its own lowest route, so the partner atoms can differ, as well as what the series changes. A route has a start and an end. Each is this route's own local minimum, with the reactants or the products side by side, and their lowest form can lie well under it. A site alone was relaxed once from the clean stack's structure, with no search for lower forms. Against 10 measured activation energies of H₂'s reaction with dangling bonds and of the H's loss, with zero-point terms, HSE06 was 0.35 eV off on average (16% of their size). That missed our marks, but beat predicting no change between like cases. The others' mean misses were: HISS 0.36 eV (17%), r²SCAN 0.39 eV (18%). At the Si and Ge of a channel, its barriers counted from H₂ in the gas were on average 0.33 eV too low (21%), and its energies to free an H atom 0.48 eV too high (18%). Some of the measured barriers count from H₂ dissolved in the oxide, which could move that first error by 0.1 eV (6%) either way. Those are all in Si, SiGe, SiC or SiO₂, and no other material's, passivant's or step's energy was checked. On SiO₂ on relaxed Si₀.₂₅Ge₀.₇₅(001): The alloy's order has two planes of pure Ge and two of half Ge in turn, which a trend with depth will follow."}], "members": [{"member": "25%: a dangling bond on Ge, backed by two Si and one Ge, with Si₀.₇₅Ge₀.₂₅", "note": "In HSE06 the step between the relaxed ends differs from its name, as Si117–O213 also forms. In HSE06 and r²SCAN the H that is given off ends bonded to Si92, and not as a free atom. In HSE06 the path passes a well of at least 0.40 eV, so it is more than one step, and only one of its tops was climbed. In r²SCAN the path passes a well of at least 0.43 eV, so it is more than one step, and only one of its tops was climbed. In r²SCAN another route's end, with the products placed otherwise, lies 0.14 eV under this one's, so the barrier from there is that much higher. The two paths differ in whether Si117–O213 changes, so some of the functionals' spread may come from that.", "HSE06": 1.75, "HISS": 1.97, "LC-ωPBE": 1.91, "r²SCAN": 1.64, "r²SCAN+rVV10": 1.63, "RPBE": 1.41}, {"member": "50%: a dangling bond on Ge, backed by two Si and one Ge, with Si₀.₅Ge₀.₅", "note": "In HSE06 and r²SCAN the H that is given off ends bonded to Si92, and not as a free atom. In r²SCAN the path passes a well of at least 0.27 eV, so it is more than one step, and only one of its tops was climbed.", "HSE06": 1.64, "HISS": 1.8, "LC-ωPBE": 1.73, "r²SCAN": 1.57, "r²SCAN+rVV10": 1.57, "RPBE": 1.46}, {"member": "75%: a dangling bond on Ge, backed by two Si and one Ge, with Si₀.₂₅Ge₀.₇₅", "note": "In HSE06 and r²SCAN the H that is given off ends bonded to Si92, and not as a free atom.", "HSE06": 1.52, "HISS": 1.69, "LC-ωPBE": 1.66, "r²SCAN": 1.46, "r²SCAN+rVV10": 1.46, "RPBE": 1.35}], "agreement": {"margin": 0.05, "all methods": {"on_each_member's_sign": {"agree": 3, "disagree": 0}, "on_each_pair's_order": {"agree": 2, "disagree": 0, "too_close_to_tell": 1}}, "HISS against HSE06": {"on_each_member's_sign": {"agree": 3, "disagree": 0}, "on_each_pair's_order": {"agree": 3, "disagree": 0}, "mean_difference": 0.183, "mean_absolute_difference_as_percent_of_the_mean_size": 11.2, "mean_absolute_difference_in_changes_between_members_as_percent_of_their_mean_size": 26.1}, "LC-ωPBE against HSE06": {"on_each_member's_sign": {"agree": 3, "disagree": 0}, "on_each_pair's_order": {"agree": 3, "disagree": 0}, "mean_difference": 0.13, "mean_absolute_difference_as_percent_of_the_mean_size": 7.9, "mean_absolute_difference_in_changes_between_members_as_percent_of_their_mean_size": 30.4}, "r²SCAN against HSE06": {"on_each_member's_sign": {"agree": 3, "disagree": 0}, "on_each_pair's_order": {"agree": 3, "disagree": 0}, "mean_difference": -0.08, "mean_absolute_difference_as_percent_of_the_mean_size": 4.9, "mean_absolute_difference_in_changes_between_members_as_percent_of_their_mean_size": 21.7}, "r²SCAN+rVV10 against HSE06": {"on_each_member's_sign": {"agree": 3, "disagree": 0}, "on_each_pair's_order": {"agree": 3, "disagree": 0}, "mean_difference": -0.0833, "mean_absolute_difference_as_percent_of_the_mean_size": 5.1, "mean_absolute_difference_in_changes_between_members_as_percent_of_their_mean_size": 26.1}, "RPBE against HSE06": {"on_each_member's_sign": {"agree": 3, "disagree": 0}, "on_each_pair's_order": {"agree": 2, "disagree": 0, "too_close_to_tell": 1}, "mean_difference": -0.23, "mean_absolute_difference_as_percent_of_the_mean_size": 14.1, "mean_absolute_difference_in_changes_between_members_as_percent_of_their_mean_size": 73.9}}}, {"quantity": "the reverse barrier, in eV", "methods_and_checks": [{"for": ["25%: a dangling bond on Ge, backed by two Si and one Ge, with Si₀.₇₅Ge₀.₂₅"], "about": "Plane-wave PAW DFT, with waves that fade out about a cutoff of 510 eV and end at 561, the one k-point (¼, ¼, ¼) and 0.01 eV of Gaussian smearing. A learned potential proposed each route, and r²SCAN and HSE06 each relaxed its ends and its elastic band, unless a member's note says otherwise. The other hybrids are single points on HSE06's path, and the other functionals on r²SCAN's. Each member has its own lowest route, so the partner atoms can differ, as well as what the series changes. A route has a start and an end. Each is this route's own local minimum, with the reactants or the products side by side, and their lowest form can lie well under it. A site alone was relaxed once from the clean stack's structure, with no search for lower forms. Against 10 measured activation energies of H₂'s reaction with dangling bonds and of the H's loss, with zero-point terms, HSE06 was 0.35 eV off on average (16% of their size). That missed our marks, but beat predicting no change between like cases. The others' mean misses were: HISS 0.36 eV (17%), r²SCAN 0.39 eV (18%). At the Si and Ge of a channel, its barriers counted from H₂ in the gas were on average 0.33 eV too low (21%), and its energies to free an H atom 0.48 eV too high (18%). Some of the measured barriers count from H₂ dissolved in the oxide, which could move that first error by 0.1 eV (6%) either way. Those are all in Si, SiGe, SiC or SiO₂, and no other material's, passivant's or step's energy was checked. On SiO₂ on relaxed Si₀.₇₅Ge₀.₂₅(001): The alloy's order has two planes of pure Si and two of half Ge in turn, which a trend with depth will follow."}, {"for": ["50%: a dangling bond on Ge, backed by two Si and one Ge, with Si₀.₅Ge₀.₅"], "about": "Plane-wave PAW DFT, with waves that fade out about a cutoff of 510 eV and end at 561, the one k-point (¼, ¼, ¼) and 0.01 eV of Gaussian smearing. A learned potential proposed each route, and r²SCAN and HSE06 each relaxed its ends and its elastic band, unless a member's note says otherwise. The other hybrids are single points on HSE06's path, and the other functionals on r²SCAN's. Each member has its own lowest route, so the partner atoms can differ, as well as what the series changes. A route has a start and an end. Each is this route's own local minimum, with the reactants or the products side by side, and their lowest form can lie well under it. A site alone was relaxed once from the clean stack's structure, with no search for lower forms. Against 10 measured activation energies of H₂'s reaction with dangling bonds and of the H's loss, with zero-point terms, HSE06 was 0.35 eV off on average (16% of their size). That missed our marks, but beat predicting no change between like cases. The others' mean misses were: HISS 0.36 eV (17%), r²SCAN 0.39 eV (18%). At the Si and Ge of a channel, its barriers counted from H₂ in the gas were on average 0.33 eV too low (21%), and its energies to free an H atom 0.48 eV too high (18%). Some of the measured barriers count from H₂ dissolved in the oxide, which could move that first error by 0.1 eV (6%) either way. Those are all in Si, SiGe, SiC or SiO₂, and no other material's, passivant's or step's energy was checked."}, {"for": ["75%: a dangling bond on Ge, backed by two Si and one Ge, with Si₀.₂₅Ge₀.₇₅"], "about": "Plane-wave PAW DFT, with waves that fade out about a cutoff of 510 eV and end at 561, the one k-point (¼, ¼, ¼) and 0.01 eV of Gaussian smearing. A learned potential proposed each route, and r²SCAN and HSE06 each relaxed its ends and its elastic band, unless a member's note says otherwise. The other hybrids are single points on HSE06's path, and the other functionals on r²SCAN's. Each member has its own lowest route, so the partner atoms can differ, as well as what the series changes. A route has a start and an end. Each is this route's own local minimum, with the reactants or the products side by side, and their lowest form can lie well under it. A site alone was relaxed once from the clean stack's structure, with no search for lower forms. Against 10 measured activation energies of H₂'s reaction with dangling bonds and of the H's loss, with zero-point terms, HSE06 was 0.35 eV off on average (16% of their size). That missed our marks, but beat predicting no change between like cases. The others' mean misses were: HISS 0.36 eV (17%), r²SCAN 0.39 eV (18%). At the Si and Ge of a channel, its barriers counted from H₂ in the gas were on average 0.33 eV too low (21%), and its energies to free an H atom 0.48 eV too high (18%). Some of the measured barriers count from H₂ dissolved in the oxide, which could move that first error by 0.1 eV (6%) either way. Those are all in Si, SiGe, SiC or SiO₂, and no other material's, passivant's or step's energy was checked. On SiO₂ on relaxed Si₀.₂₅Ge₀.₇₅(001): The alloy's order has two planes of pure Ge and two of half Ge in turn, which a trend with depth will follow."}], "members": [{"member": "25%: a dangling bond on Ge, backed by two Si and one Ge, with Si₀.₇₅Ge₀.₂₅", "note": "In HSE06 the step between the relaxed ends differs from its name, as Si117–O213 also forms. In HSE06 and r²SCAN the H that is given off ends bonded to Si92, and not as a free atom. In HSE06 the path passes a well of at least 0.40 eV, so it is more than one step, and only one of its tops was climbed. In r²SCAN the path passes a well of at least 0.43 eV, so it is more than one step, and only one of its tops was climbed. In r²SCAN another route's end, with the products placed otherwise, lies 0.14 eV under this one's, so the barrier from there is that much higher. The two paths differ in whether Si117–O213 changes, so some of the functionals' spread may come from that.", "HSE06": 0.93, "HISS": 1.15, "LC-ωPBE": 1.22, "r²SCAN": 0.84, "r²SCAN+rVV10": 0.84, "RPBE": 0.61}, {"member": "50%: a dangling bond on Ge, backed by two Si and one Ge, with Si₀.₅Ge₀.₅", "note": "In HSE06 and r²SCAN the H that is given off ends bonded to Si92, and not as a free atom. In r²SCAN the path passes a well of at least 0.27 eV, so it is more than one step, and only one of its tops was climbed.", "HSE06": 0.82, "HISS": 1.0, "LC-ωPBE": 1.02, "r²SCAN": 0.84, "r²SCAN+rVV10": 0.84, "RPBE": 0.65}, {"member": "75%: a dangling bond on Ge, backed by two Si and one Ge, with Si₀.₂₅Ge₀.₇₅", "note": "In HSE06 and r²SCAN the H that is given off ends bonded to Si92, and not as a free atom.", "HSE06": 0.95, "HISS": 1.11, "LC-ωPBE": 1.14, "r²SCAN": 0.96, "r²SCAN+rVV10": 0.95, "RPBE": 0.8}], "agreement": {"margin": 0.05, "all methods": {"on_each_member's_sign": {"agree": 3, "disagree": 0}, "on_each_pair's_order": {"agree": 1, "disagree": 1, "too_close_to_tell": 1}}, "HISS against HSE06": {"on_each_member's_sign": {"agree": 3, "disagree": 0}, "on_each_pair's_order": {"agree": 2, "disagree": 0, "too_close_to_tell": 1}, "mean_difference": 0.187, "mean_absolute_difference_as_percent_of_the_mean_size": 20.7, "mean_absolute_difference_in_changes_between_members_as_percent_of_their_mean_size": 46.2}, "LC-ωPBE against HSE06": {"on_each_member's_sign": {"agree": 3, "disagree": 0}, "on_each_pair's_order": {"agree": 2, "disagree": 0, "too_close_to_tell": 1}, "mean_difference": 0.227, "mean_absolute_difference_as_percent_of_the_mean_size": 25.2, "mean_absolute_difference_in_changes_between_members_as_percent_of_their_mean_size": 76.9}, "r²SCAN against HSE06": {"on_each_member's_sign": {"agree": 3, "disagree": 0}, "on_each_pair's_order": {"agree": 1, "disagree": 0, "too_close_to_tell": 2}, "mean_difference": -0.02, "mean_absolute_difference_as_percent_of_the_mean_size": 4.4, "mean_absolute_difference_in_changes_between_members_as_percent_of_their_mean_size": 84.6}, "r²SCAN+rVV10 against HSE06": {"on_each_member's_sign": {"agree": 3, "disagree": 0}, "on_each_pair's_order": {"agree": 1, "disagree": 0, "too_close_to_tell": 2}, "mean_difference": -0.0233, "mean_absolute_difference_as_percent_of_the_mean_size": 4.1, "mean_absolute_difference_in_changes_between_members_as_percent_of_their_mean_size": 84.6}, "RPBE against HSE06": {"on_each_member's_sign": {"agree": 3, "disagree": 0}, "on_each_pair's_order": {"agree": 1, "disagree": 0, "too_close_to_tell": 2}, "mean_difference": -0.213, "mean_absolute_difference_as_percent_of_the_mean_size": 23.7, "mean_absolute_difference_in_changes_between_members_as_percent_of_their_mean_size": 130.8}}}, {"quantity": "the reaction energy, in eV", "methods_and_checks": [{"for": ["25%: a dangling bond on Ge, backed by two Si and one Ge, with Si₀.₇₅Ge₀.₂₅"], "about": "Plane-wave PAW DFT, with waves that fade out about a cutoff of 510 eV and end at 561, the one k-point (¼, ¼, ¼) and 0.01 eV of Gaussian smearing. A learned potential proposed each route, and r²SCAN and HSE06 each relaxed its ends and its elastic band, unless a member's note says otherwise. The other hybrids are single points on HSE06's path, and the other functionals on r²SCAN's. Each member has its own lowest route, so the partner atoms can differ, as well as what the series changes. A route has a start and an end. Each is this route's own local minimum, with the reactants or the products side by side, and their lowest form can lie well under it. A site alone was relaxed once from the clean stack's structure, with no search for lower forms. Against 10 measured activation energies of H₂'s reaction with dangling bonds and of the H's loss, with zero-point terms, HSE06 was 0.35 eV off on average (16% of their size). That missed our marks, but beat predicting no change between like cases. The others' mean misses were: HISS 0.36 eV (17%), r²SCAN 0.39 eV (18%). At the Si and Ge of a channel, its barriers counted from H₂ in the gas were on average 0.33 eV too low (21%), and its energies to free an H atom 0.48 eV too high (18%). Some of the measured barriers count from H₂ dissolved in the oxide, which could move that first error by 0.1 eV (6%) either way. Those are all in Si, SiGe, SiC or SiO₂, and no other material's, passivant's or step's energy was checked. On SiO₂ on relaxed Si₀.₇₅Ge₀.₂₅(001): The alloy's order has two planes of pure Si and two of half Ge in turn, which a trend with depth will follow."}, {"for": ["50%: a dangling bond on Ge, backed by two Si and one Ge, with Si₀.₅Ge₀.₅"], "about": "Plane-wave PAW DFT, with waves that fade out about a cutoff of 510 eV and end at 561, the one k-point (¼, ¼, ¼) and 0.01 eV of Gaussian smearing. A learned potential proposed each route, and r²SCAN and HSE06 each relaxed its ends and its elastic band, unless a member's note says otherwise. The other hybrids are single points on HSE06's path, and the other functionals on r²SCAN's. Each member has its own lowest route, so the partner atoms can differ, as well as what the series changes. A route has a start and an end. Each is this route's own local minimum, with the reactants or the products side by side, and their lowest form can lie well under it. A site alone was relaxed once from the clean stack's structure, with no search for lower forms. Against 10 measured activation energies of H₂'s reaction with dangling bonds and of the H's loss, with zero-point terms, HSE06 was 0.35 eV off on average (16% of their size). That missed our marks, but beat predicting no change between like cases. The others' mean misses were: HISS 0.36 eV (17%), r²SCAN 0.39 eV (18%). At the Si and Ge of a channel, its barriers counted from H₂ in the gas were on average 0.33 eV too low (21%), and its energies to free an H atom 0.48 eV too high (18%). Some of the measured barriers count from H₂ dissolved in the oxide, which could move that first error by 0.1 eV (6%) either way. Those are all in Si, SiGe, SiC or SiO₂, and no other material's, passivant's or step's energy was checked."}, {"for": ["75%: a dangling bond on Ge, backed by two Si and one Ge, with Si₀.₂₅Ge₀.₇₅"], "about": "Plane-wave PAW DFT, with waves that fade out about a cutoff of 510 eV and end at 561, the one k-point (¼, ¼, ¼) and 0.01 eV of Gaussian smearing. A learned potential proposed each route, and r²SCAN and HSE06 each relaxed its ends and its elastic band, unless a member's note says otherwise. The other hybrids are single points on HSE06's path, and the other functionals on r²SCAN's. Each member has its own lowest route, so the partner atoms can differ, as well as what the series changes. A route has a start and an end. Each is this route's own local minimum, with the reactants or the products side by side, and their lowest form can lie well under it. A site alone was relaxed once from the clean stack's structure, with no search for lower forms. Against 10 measured activation energies of H₂'s reaction with dangling bonds and of the H's loss, with zero-point terms, HSE06 was 0.35 eV off on average (16% of their size). That missed our marks, but beat predicting no change between like cases. The others' mean misses were: HISS 0.36 eV (17%), r²SCAN 0.39 eV (18%). At the Si and Ge of a channel, its barriers counted from H₂ in the gas were on average 0.33 eV too low (21%), and its energies to free an H atom 0.48 eV too high (18%). Some of the measured barriers count from H₂ dissolved in the oxide, which could move that first error by 0.1 eV (6%) either way. Those are all in Si, SiGe, SiC or SiO₂, and no other material's, passivant's or step's energy was checked. On SiO₂ on relaxed Si₀.₂₅Ge₀.₇₅(001): The alloy's order has two planes of pure Ge and two of half Ge in turn, which a trend with depth will follow."}], "members": [{"member": "25%: a dangling bond on Ge, backed by two Si and one Ge, with Si₀.₇₅Ge₀.₂₅", "note": "In HSE06 the step between the relaxed ends differs from its name, as Si117–O213 also forms. In HSE06 and r²SCAN the H that is given off ends bonded to Si92, and not as a free atom. In HSE06 the path passes a well of at least 0.40 eV, so it is more than one step, and only one of its tops was climbed. In r²SCAN the path passes a well of at least 0.43 eV, so it is more than one step, and only one of its tops was climbed. In r²SCAN another route's end, with the products placed otherwise, lies 0.14 eV under this one's, so the barrier from there is that much higher. The two paths differ in whether Si117–O213 changes, so some of the functionals' spread may come from that.", "HSE06": 0.81, "HISS": 0.82, "LC-ωPBE": 0.7, "r²SCAN": 0.79, "r²SCAN+rVV10": 0.8, "RPBE": 0.8}, {"member": "50%: a dangling bond on Ge, backed by two Si and one Ge, with Si₀.₅Ge₀.₅", "note": "In HSE06 and r²SCAN the H that is given off ends bonded to Si92, and not as a free atom. In r²SCAN the path passes a well of at least 0.27 eV, so it is more than one step, and only one of its tops was climbed.", "HSE06": 0.82, "HISS": 0.8, "LC-ωPBE": 0.71, "r²SCAN": 0.72, "r²SCAN+rVV10": 0.73, "RPBE": 0.8}, {"member": "75%: a dangling bond on Ge, backed by two Si and one Ge, with Si₀.₂₅Ge₀.₇₅", "note": "In HSE06 and r²SCAN the H that is given off ends bonded to Si92, and not as a free atom.", "HSE06": 0.57, "HISS": 0.58, "LC-ωPBE": 0.52, "r²SCAN": 0.5, "r²SCAN+rVV10": 0.5, "RPBE": 0.55}], "agreement": {"margin": 0.05, "all methods": {"on_each_member's_sign": {"agree": 3, "disagree": 0}, "on_each_pair's_order": {"agree": 2, "disagree": 0, "too_close_to_tell": 1}}, "HISS against HSE06": {"on_each_member's_sign": {"agree": 3, "disagree": 0}, "on_each_pair's_order": {"agree": 2, "disagree": 0, "too_close_to_tell": 1}, "mean_difference": 0.0, "mean_absolute_difference_as_percent_of_the_mean_size": 1.8, "mean_absolute_difference_in_changes_between_members_as_percent_of_their_mean_size": 12.0}, "LC-ωPBE against HSE06": {"on_each_member's_sign": {"agree": 3, "disagree": 0}, "on_each_pair's_order": {"agree": 2, "disagree": 0, "too_close_to_tell": 1}, "mean_difference": -0.09, "mean_absolute_difference_as_percent_of_the_mean_size": 12.3, "mean_absolute_difference_in_changes_between_members_as_percent_of_their_mean_size": 24.0}, "r²SCAN against HSE06": {"on_each_member's_sign": {"agree": 3, "disagree": 0}, "on_each_pair's_order": {"agree": 2, "disagree": 0, "too_close_to_tell": 1}, "mean_difference": -0.0633, "mean_absolute_difference_as_percent_of_the_mean_size": 8.6, "mean_absolute_difference_in_changes_between_members_as_percent_of_their_mean_size": 32.0}, "r²SCAN+rVV10 against HSE06": {"on_each_member's_sign": {"agree": 3, "disagree": 0}, "on_each_pair's_order": {"agree": 2, "disagree": 0, "too_close_to_tell": 1}, "mean_difference": -0.0567, "mean_absolute_difference_as_percent_of_the_mean_size": 7.7, "mean_absolute_difference_in_changes_between_members_as_percent_of_their_mean_size": 32.0}, "RPBE against HSE06": {"on_each_member's_sign": {"agree": 3, "disagree": 0}, "on_each_pair's_order": {"agree": 2, "disagree": 0, "too_close_to_tell": 1}, "mean_difference": -0.0167, "mean_absolute_difference_as_percent_of_the_mean_size": 2.3, "mean_absolute_difference_in_changes_between_members_as_percent_of_their_mean_size": 4.0}}}, {"quantity": "the top's height over the separated reactants, with the site neutral, any molecule in the gas and any carrier at the band edge of the material that each member names, in eV", "methods_and_checks": [{"for": ["25%: a dangling bond on Ge, backed by two Si and one Ge, with Si₀.₇₅Ge₀.₂₅"], "about": "Plane-wave PAW DFT, with waves that fade out about a cutoff of 510 eV and end at 561, the one k-point (¼, ¼, ¼) and 0.01 eV of Gaussian smearing. A learned potential proposed each route, and r²SCAN and HSE06 each relaxed its ends and its elastic band, unless a member's note says otherwise. The other hybrids are single points on HSE06's path, and the other functionals on r²SCAN's. Each member has its own lowest route, so the partner atoms can differ, as well as what the series changes. A route has a start and an end. Each is this route's own local minimum, with the reactants or the products side by side, and their lowest form can lie well under it. A site alone was relaxed once from the clean stack's structure, with no search for lower forms. Against 10 measured activation energies of H₂'s reaction with dangling bonds and of the H's loss, with zero-point terms, HSE06 was 0.35 eV off on average (16% of their size). That missed our marks, but beat predicting no change between like cases. The others' mean misses were: HISS 0.36 eV (17%), r²SCAN 0.39 eV (18%). At the Si and Ge of a channel, its barriers counted from H₂ in the gas were on average 0.33 eV too low (21%), and its energies to free an H atom 0.48 eV too high (18%). Some of the measured barriers count from H₂ dissolved in the oxide, which could move that first error by 0.1 eV (6%) either way. Those are all in Si, SiGe, SiC or SiO₂, and no other material's, passivant's or step's energy was checked. On SiO₂ on relaxed Si₀.₇₅Ge₀.₂₅(001): The alloy's order has two planes of pure Si and two of half Ge in turn, which a trend with depth will follow."}, {"for": ["50%: a dangling bond on Ge, backed by two Si and one Ge, with Si₀.₅Ge₀.₅"], "about": "Plane-wave PAW DFT, with waves that fade out about a cutoff of 510 eV and end at 561, the one k-point (¼, ¼, ¼) and 0.01 eV of Gaussian smearing. A learned potential proposed each route, and r²SCAN and HSE06 each relaxed its ends and its elastic band, unless a member's note says otherwise. The other hybrids are single points on HSE06's path, and the other functionals on r²SCAN's. Each member has its own lowest route, so the partner atoms can differ, as well as what the series changes. A route has a start and an end. Each is this route's own local minimum, with the reactants or the products side by side, and their lowest form can lie well under it. A site alone was relaxed once from the clean stack's structure, with no search for lower forms. Against 10 measured activation energies of H₂'s reaction with dangling bonds and of the H's loss, with zero-point terms, HSE06 was 0.35 eV off on average (16% of their size). That missed our marks, but beat predicting no change between like cases. The others' mean misses were: HISS 0.36 eV (17%), r²SCAN 0.39 eV (18%). At the Si and Ge of a channel, its barriers counted from H₂ in the gas were on average 0.33 eV too low (21%), and its energies to free an H atom 0.48 eV too high (18%). Some of the measured barriers count from H₂ dissolved in the oxide, which could move that first error by 0.1 eV (6%) either way. Those are all in Si, SiGe, SiC or SiO₂, and no other material's, passivant's or step's energy was checked."}, {"for": ["75%: a dangling bond on Ge, backed by two Si and one Ge, with Si₀.₂₅Ge₀.₇₅"], "about": "Plane-wave PAW DFT, with waves that fade out about a cutoff of 510 eV and end at 561, the one k-point (¼, ¼, ¼) and 0.01 eV of Gaussian smearing. A learned potential proposed each route, and r²SCAN and HSE06 each relaxed its ends and its elastic band, unless a member's note says otherwise. The other hybrids are single points on HSE06's path, and the other functionals on r²SCAN's. Each member has its own lowest route, so the partner atoms can differ, as well as what the series changes. A route has a start and an end. Each is this route's own local minimum, with the reactants or the products side by side, and their lowest form can lie well under it. A site alone was relaxed once from the clean stack's structure, with no search for lower forms. Against 10 measured activation energies of H₂'s reaction with dangling bonds and of the H's loss, with zero-point terms, HSE06 was 0.35 eV off on average (16% of their size). That missed our marks, but beat predicting no change between like cases. The others' mean misses were: HISS 0.36 eV (17%), r²SCAN 0.39 eV (18%). At the Si and Ge of a channel, its barriers counted from H₂ in the gas were on average 0.33 eV too low (21%), and its energies to free an H atom 0.48 eV too high (18%). Some of the measured barriers count from H₂ dissolved in the oxide, which could move that first error by 0.1 eV (6%) either way. Those are all in Si, SiGe, SiC or SiO₂, and no other material's, passivant's or step's energy was checked. On SiO₂ on relaxed Si₀.₂₅Ge₀.₇₅(001): The alloy's order has two planes of pure Ge and two of half Ge in turn, which a trend with depth will follow."}], "members": [{"member": "25%: a dangling bond on Ge, backed by two Si and one Ge, with Si₀.₇₅Ge₀.₂₅", "note": "In HSE06 the step between the relaxed ends differs from its name, as Si117–O213 also forms. In HSE06 and r²SCAN the H that is given off ends bonded to Si92, and not as a free atom. In HSE06 the path passes a well of at least 0.40 eV, so it is more than one step, and only one of its tops was climbed. In r²SCAN the path passes a well of at least 0.43 eV, so it is more than one step, and only one of its tops was climbed. In r²SCAN another route's end, with the products placed otherwise, lies 0.14 eV under this one's, so the barrier from there is that much higher. The two paths differ in whether Si117–O213 changes, so some of the functionals' spread may come from that.", "HSE06": 2.04, "HISS": 2.18, "LC-ωPBE": 2.2, "r²SCAN": 1.72, "r²SCAN+rVV10": 1.51, "RPBE": 2.29}, {"member": "50%: a dangling bond on Ge, backed by two Si and one Ge, with Si₀.₅Ge₀.₅", "note": "In HSE06 and r²SCAN the H that is given off ends bonded to Si92, and not as a free atom. In r²SCAN the path passes a well of at least 0.27 eV, so it is more than one step, and only one of its tops was climbed.", "HSE06": 1.83, "HISS": 1.92, "LC-ωPBE": 1.93, "r²SCAN": 1.54, "r²SCAN+rVV10": 1.33, "RPBE": 2.18}, {"member": "75%: a dangling bond on Ge, backed by two Si and one Ge, with Si₀.₂₅Ge₀.₇₅", "note": "In HSE06 and r²SCAN the H that is given off ends bonded to Si92, and not as a free atom.", "HSE06": 1.68, "HISS": 1.76, "LC-ωPBE": 1.77, "r²SCAN": 1.39, "r²SCAN+rVV10": 1.18, "RPBE": 2.0}], "agreement": {"margin": 0.05, "all methods": {"on_each_member's_sign": {"agree": 3, "disagree": 0}, "on_each_pair's_order": {"agree": 3, "disagree": 0}}, "HISS against HSE06": {"on_each_member's_sign": {"agree": 3, "disagree": 0}, "on_each_pair's_order": {"agree": 3, "disagree": 0}, "mean_difference": 0.103, "mean_absolute_difference_as_percent_of_the_mean_size": 5.6, "mean_absolute_difference_in_changes_between_members_as_percent_of_their_mean_size": 16.7}, "LC-ωPBE against HSE06": {"on_each_member's_sign": {"agree": 3, "disagree": 0}, "on_each_pair's_order": {"agree": 3, "disagree": 0}, "mean_difference": 0.117, "mean_absolute_difference_as_percent_of_the_mean_size": 6.3, "mean_absolute_difference_in_changes_between_members_as_percent_of_their_mean_size": 19.4}, "r²SCAN against HSE06": {"on_each_member's_sign": {"agree": 3, "disagree": 0}, "on_each_pair's_order": {"agree": 3, "disagree": 0}, "mean_difference": -0.3, "mean_absolute_difference_as_percent_of_the_mean_size": 16.2, "mean_absolute_difference_in_changes_between_members_as_percent_of_their_mean_size": 8.3}, "r²SCAN+rVV10 against HSE06": {"on_each_member's_sign": {"agree": 3, "disagree": 0}, "on_each_pair's_order": {"agree": 3, "disagree": 0}, "mean_difference": -0.51, "mean_absolute_difference_as_percent_of_the_mean_size": 27.6, "mean_absolute_difference_in_changes_between_members_as_percent_of_their_mean_size": 8.3}, "RPBE against HSE06": {"on_each_member's_sign": {"agree": 3, "disagree": 0}, "on_each_pair's_order": {"agree": 3, "disagree": 0}, "mean_difference": 0.307, "mean_absolute_difference_as_percent_of_the_mean_size": 16.6, "mean_absolute_difference_in_changes_between_members_as_percent_of_their_mean_size": 27.8}}}]}